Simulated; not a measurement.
{"formula": "Y2Ru3Zn", "space_group": "R-3m", "property": "optical response and colour of a metal", "method": {"name": "r²SCAN", "program": "dft", "known_error": "In our tests on 21 metals, its reflectance near 633 nm missed the measured one by 4 percentage points in the median, but by 19 to 28 in copper, TiN and AuAl₂, and in an earlier test by 38 in VN."}, "notes": ["The spectrum is that of independent particles, without local fields or spin–orbit coupling. The free electrons' damping isn't calculated, but taken as 0.1 eV. The transitions between bands are smeared by 0.1 eV, and their lifetimes, which would smooth peaks and dips, are left out.", "A reflectance is a flat surface's at normal incidence, and the colour is that of its mirror reflection in daylight. They and ε are means over polarisations. The film is free-standing and has that mean ε, and the sunlight is AM1.5G. The sphere is far smaller than the wavelength, and a value for a range is a mean over photon energy.", "These are the figures of the magnetic order that is given, and can change much with that order. The plasma energy and colour can be far off if the moments are false.", "The lowest plasmon is taken as the first energy at which ε₁ rises through zero with an ε₂ under 2, or under 5 if that zero is sharp. The strongest peak of energy loss can lie far higher. Over 8 eV ε₁ often grazes zero, so the plasmon can be many eV wide, and another zero could have counted. Its energy hasn't been tested against measurement.", "The remaining notes are on the crystal's structure and ground state.", "r²SCAN can give a metal moments that are too large, or that the real one lacks, and can choose the wrong order."], "caution": "The crystal's structure or ground state is in some doubt; see the notes after the results.", "structure": {"cell": {"a": 5.342, "c": 12.947}, "sites": [["Y", "6c", 0, 0, 0.3769], ["Ru", "9d", 0.5, 0, 0.5], ["Zn", "3a", 0, 0, 0]], "relaxed_in": "r²SCAN", "starting_structure": "a calculated one from the Alexandria database"}, "values": {"unscreened_plasma_energy_of_free_electrons_eV": 4.26, "least_unscreened_plasma_energy_over_polarisations_eV": 3.95, "polarisation_of_plasmon_and_onset": "across c", "lowest_plasmon_eV": 14.59, "interband_onset_eV": null, "reflectance_percent": {"450 nm": 58, "550 nm": 60, "633 nm": 63, "650 nm": 64}, "permittivity_at_633_nm": {"ε1": -7.6, "ε2": 24}, "interband_ε2": {"0.5 eV": 66, "0.75 eV": 55, "1 eV": 48, "1.25 eV": 46, "1.5 eV": 37, "2 eV": 22, "3 eV": 15, "5 eV": 6.5}, "plasmonic_quality_−ε1/ε2_at_633_nm": 0.32, "colour_CIELAB": {"L*": 82, "a*": 0, "b*": 3, "C*": 3}, "sunlight_absorbed_by_an_opaque_piece_percent": 36, "daylight_through_a_10_nm_film_percent": 20, "width_of_hyperbolic_range_eV": 0.0, "absorption_of_a_small_sphere_in_water_um2_per_um3": {"400 to 700 nm": 14, "700 to 1350 nm": 3.7}, "mean_interband_ε2_from_800_to_2500_nm": 50}, "ground_state": {"method": "r²SCAN", "program": "dft", "energy_above_hull_meV_per_atom": 1, "magnetic_order": "ferromagnetic", "kind_of_order_is_decided_in_this_method": false}, "notes_on_the_results": {"notes": ["The free electrons' plasma energy is 4.26 eV (4.4 across c and 3.9 along c). The plasmon is given for light polarised across c, where the crystal conducts best. That polarisation's ε₁ first rises through zero at 1.04 eV, but with an ε₂ of 52 that is too damped to count as a plasmon. The lowest zero that is sharp, or has little loss, is the plasmon at 14.59 eV.", "For light polarised across c, the ε₂ of the transitions between bands is already over 1 at 0.3 eV, the lowest energy that is looked at, so no onset is given. A clear window, in which it stays under 1 just above the plasmon, is looked for only where the plasmon lies under 5 eV.", "At 633 nm, by axis, ε is −11 + 24i across c and 0.29 + 22i along c. Depending on the polarisation, it reflects 67% across c and 55% along c, a contrast of 12 points.", "The absorption of a small sphere of it in water has no strong, clear peak between 0.5 and 5 eV, but rises to 79 μm² per μm³ by 5 eV. The sphere's plasmon needs ε₁ near −3.5 and a small ε₂.", "From 1.93 eV to 2.28 eV, ε₁ is negative for one polarisation and positive for another, and that is the widest of several such stretches. But to count as hyperbolic it has to be larger in size than ε₂ in both, and no such range is 0.05 eV wide. Within that stretch it comes nearest at 2.12 eV, where ε is −8.6 + 22i across c and 1.7 + 22i along c.", "The remaining notes are on the crystal's structure and ground state.", "The magnetic order is undecided, since the lowest states are too close to rank with confidence.", "The ground state leaves out spin–orbit coupling, which is strong on Ru, and can change or remove the moments, and with them the order and any gap."]}, "run_times": {"this_property": ["r²SCAN single point with independent-particle optics (6 atoms, 1,024 k-points, 100 bands, k·p interpolation between the k-points, spin-polarised): 2.7 min on 4 vCPUs (AMD EPYC)."]}}